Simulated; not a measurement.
{"step": "Ru(dmpd)2* → Ru(CH3C(CH)CHC(CH2)CH3)(dmpd)* + H*", "covered_by": "H*, 16 in the cell, or 10.1 a nm²", "abbreviations": {"dmpd": "2,4-dimethylpentadienyl, C7H11"}, "face": "Ru(0001)", "about": "Part of a network of reactions for the thermal atomic layer deposition of Ru on itself. The slab was cut from the crystal at rev-vdW-DF2's lattice (a = 2.711, c = 4.276 Å), and is 6.4 Å thick, with its lowest 50% of atoms held. In rev-vdW-DF2's tests of this slab with Cl, CO and an adatom, a finer k-mesh than the energies' moved an energy of adsorption by up to 0.01 eV (0.5%), a wider cell (where the site was the same) by 0.01 eV (0.6%), and more held layers by 0.07 eV (3.3%), where the percentages are of those energies' mean size.", "method": "Plane-wave PAW DFT in our DFT code. rev-vdW-DF2 made the structures and vibrations, from starts that learned potentials proposed, and r²SCAN+rVV10, optB88-vdW and RPBE are single points on those structures. optB88-vdW is close kin to rev-vdW-DF2, so their agreement shows little. RPBE has no dispersion, so it binds large fragments too weakly, to the slab and to each other. A star marks what is adsorbed. Energies are electronic, with no zero-point energy unless they say so. PET-MAD ran with D3 dispersion. The slab is Ru100, with its lowest 50 atoms held, in a cell of 1.59 nm² by 27.5 Å, with a dipole correction. Its k-mesh is 2×2 shifted for structures and 3×3 shifted for energies, which are extrapolated from a Gaussian smearing of 0.2 eV. Each energy had a search for lower electronic states. rev-vdW-DF2's also tested for a magnet, and the other methods have spin only where it found one. In a bond or a structure the slab's atoms are marked (s) and the layer's (l), and z is from the slab's highest atom under the layer alone. Atoms count as bonded within 1.22 times the sum of their covalent radii plus 0.1 Å, and hollows of different stacking aren't told apart. Wavenumbers are with the slab held still, so by the reduced mass the stretch of a bond to one of its atoms is too low, by up to about half where that atom is much the lighter. The layer is held still too, so the stretch of a heavy atom's bond to one of its light atoms can be several times too low. The layer's copies are spectators, and whatever the equation names is added to them. Every structure has that same count, which stay whole on the slab but are arranged anew, and its energy is taken against the layer alone, as its own search arranged it, which needn't be the lowest way. What is added can squeeze the spectators into the rest of a small cell, which can cost more than on a wide face at this coverage. Only a metal atom that is added, bare or in a complex, may bond to spectators, and not if one of its ligands is their like. Any other bond to one counts as another species, and so as another step. Whether such a layer would form, or last at a process's temperature, isn't tested here. Each reactant and product is at its lowest found, in a cell of its own with the whole layer. But Ru(dmpd)2* was sought by landing the free molecule, so a lower form may lie behind a barrier. A path may pass through such a form, and the values still count from the given one.", "the_layer_alone_in_rev-vdW-DF2": {"copies_by_their_bonds": {"H to 3 Ru": 16}}, "search": "The learned potential PET-MAD began 18 scans and 40 guesses with the bonds half made, tried tops in 64 further arrangements of the spectators, and refined the lowest. A further search put DFT's top on the clean face among the spectators. Another search began from a low pose of Ru(dmpd)2* that DFT had relaxed. DFT tried only the lowest few paths, and a lower one may exist. Moves between sites, of the spectators too, are taken to be faster than the step.", "known_errors": ["Against 15 barriers of small molecules on Ru, Rh, Ir and NiAl, derived from measurements (three are those of functionals that match molecular beams, one of them RPBE), the mean absolute error was 0.41 eV (46% of the mean size) in rev-vdW-DF2, 0.50 (55%) in r²SCAN+rVV10, 0.35 (39%) in optB88-vdW and 0.16 (18%) in RPBE. On average rev-vdW-DF2 put the 7 from the gas 0.56 eV (77%) too low, the 5 splittings on the surface 0.29 eV (31%) too low and the 3 recombinations 0.28 eV (22%) too high. In rev-vdW-DF2, 29 differences between them of over 0.2 eV (0.87 on average) were 58% off, and 86% had the right sign. So rev-vdW-DF2 missed our pass mark (0.2 eV and 25%, with differences under 50% off and 85% right in sign). RPBE met it. Trends between faces are barely tested. No measured case had a halogen, a precursor or a large ligand, or was on Mo or a silicide.", "In all 26 whole reactions that were checked against tabulated enthalpies (of metal halides, carbonyls and RuO₄), all four methods put the way from the gaseous precursor to the film too far uphill, by a mean 1.6 to 1.9 eV a molecule (47% to 57% of the mean size). Their spread doesn't show this error, and how it's shared among the steps is unknown.", "That check is of clean faces. Among spectators only two values were checked, water's binding among O on Ru and CO's barrier to burning among O on Rh (with 0.44 of a layer, against the measured 0.5), and the mean absolute error was 0.18 eV (20% of the mean size) in rev-vdW-DF2, 0.33 (37%) in r²SCAN+rVV10, 0.18 (21%) in optB88-vdW and 0.27 (30%) in RPBE. These are too few for a pass.", "A lower arrangement may exist. A fragment that is no step's reactant has seldom had such a start.", "Of 161 random states and tops on covered faces, a search twice as long from another seed found one lower by over 0.1 eV for 29 (18%), by 1.12 eV at most, and only a higher one for 25. It found one for 1 of the 2 that had none.", "In 14 random cases with no spin in the narrower cells, VASP's r²SCAN+rVV10 gave the saddles' heights over their two ends within 0.008 eV of this program's on average (1.0% of their mean size), and 0.04 eV at worst."], "outcome": "The top is a saddle that was converged on DFT's forces, with a negative curvature along its mode. DFT relaxations from its two sides gave the structures before and after it. Those could stop at 0.05 eV/Å, so either may be a shelf and no true minimum.", "top_above_the_reactants_eV": {"covered": {"rev-vdW-DF2": 0.32, "r²SCAN+rVV10": 0.36, "optB88-vdW": 0.37, "RPBE": 0.47, "range": "0.15 eV, 39% of their mean size (0.05 eV without RPBE)"}, "clean": {"rev-vdW-DF2": 0.23, "r²SCAN+rVV10": 0.25, "optB88-vdW": 0.29, "RPBE": 0.35}}, "top_above_the_free_molecule_eV": {"covered": {"rev-vdW-DF2": -0.83, "r²SCAN+rVV10": -1.24, "optB88-vdW": -0.8, "RPBE": 1.71, "range": "2.95 eV, 258% of their mean size (0.44 eV without RPBE)", "signs": "differ, but only by RPBE's"}, "clean": {"rev-vdW-DF2": -1.23, "r²SCAN+rVV10": -1.71, "optB88-vdW": -1.13, "RPBE": 1.31}}, "rise_of_the_top_from_the_clean_face_eV": {"rev-vdW-DF2": 0.4, "r²SCAN+rVV10": 0.46, "optB88-vdW": 0.33, "RPBE": 0.4, "range": "0.13 eV, 33% of their mean size (0.13 eV without RPBE)", "signs": "agree"}, "rates": {"about": "By transition-state theory, at kT/h over the highest in free energy of the top and the two sides, with no tunnelling, diffusion or count of equivalent paths. Where two fragments meet, a constant is per site, and is to be multiplied by both coverages. The adsorbate's atoms vibrate harmonically on a rigid slab, with imaginary modes and those under 50 cm⁻¹ raised to that, which understates the entropy of what is loosely bound. They leave out the layer's own vibrations and the entropy of its arrangements. The products apart have no energy here, so no rise to them is counted.", "°C": [200, 300, 400], "forward": {"rev-vdW-DF2_zero_point_change_to_the_top_eV": -0.14, "rev-vdW-DF2_prefactor_over_the_top_at_300_°C_per_s": "1.2e+13", "log10_rate_constant_per_s": {"rev-vdW-DF2": [11.1, 11.5, 11.8], "r²SCAN+rVV10": [10.6, 11.1, 11.5], "optB88-vdW": [10.6, 11.1, 11.4], "RPBE": [9.5, 10.2, 10.7], "range": [1.6, 1.3, 1.1], "range_without_RPBE": [0.5, 0.4, 0.4]}}, "from_the_gas": {"about": "Of an ideal gas that is trapped at every collision, and then either leaves or takes this step, on 15 sites a nm². It assumes a free way to where the path begins, which may be a ready hole in the layer, so the real chance may be orders of magnitude lower.", "collisions_per_site_and_s_at_10_Pa": [4700.0, 4300.0, 4000.0], "log10_chance_per_collision_if_the_way_in_is_free": {"rev-vdW-DF2": [0.0, 0.0, 0.0], "r²SCAN+rVV10": [0.0, 0.0, 0.0], "optB88-vdW": [0.0, 0.0, 0.0], "RPBE": [-21.0, -18.0, -15.9], "range": [21.0, 18.0, 15.9], "range_without_RPBE": [0.0, 0.0, 0.0]}}}, "in_rev-vdW-DF2": {"apart": {"Ru(dmpd)2*": "C to 1 Ru; C to 3 Ru", "H*": "H to 3 Ru"}, "along_the_path": {"before": {"eV_against_the_top_on_the_structures_mesh": -0.2, "parting_C31–H32_Å": 1.17, "bonded": "C to 1 Ru; C to 3 Ru; H to 1 Ru"}, "top": {"eV_against_the_top_on_the_structures_mesh": 0.0, "parting_C31–H32_Å": 1.54, "bonded": "C to 1 Ru; C to 3 Ru; H to 1 Ru (×2)"}, "after": {"eV_against_the_top_on_the_structures_mesh": -0.85, "parting_C31–H32_Å": 3.11, "bonded": "C to 1 Ru; C to 3 Ru; H to 3 Ru; H to 1 Ru"}}, "at_the_top": {"bonds_to_the_slab_Å": {"C20–Ru(s)": [2.26], "C31–Ru(s)": [2.12, 2.17, 2.31], "H32–Ru(s)": [1.73], "H33–Ru(s)": [1.93]}, "own_bonds_Å": {"Ru1–C2": 2.16, "Ru1–C5": 2.18, "C2–C5": 1.43, "C5–C6": 1.51, "Ru1–C10": 2.21, "C5–C10": 1.43, "Ru1–C12": 2.19, "C10–C12": 1.43, "Ru1–C13": 2.13, "C12–C13": 1.44, "C12–C16": 1.5, "Ru1–C20": 2.38, "Ru1–C23": 2.27, "C20–C23": 1.45, "C23–C24": 1.5, "Ru1–C28": 2.21, "C23–C28": 1.41, "Ru1–C30": 2.32, "C28–C30": 1.44, "C30–C31": 1.47, "C31–H33": 1.16, "C30–C34": 1.52}, "bader_charge_e": -0.12, "bader_charges_e": {"Ru1": 0.69, "C2": -0.11, "C5": -0.07, "C6": 0.02, "C10": -0.1, "C12": -0.06, "C13": -0.1, "C16": 0.03, "C20": -0.24, "C23": -0.05, "C24": 0.03, "C28": -0.09, "C30": -0.11, "C31": -0.36, "C34": 0.02}, "work_function_eV": {"the_layer_alone": 5.28, "with_it": 3.96}, "wavenumbers_cm-1": "748i 34 44 50 65 68 104 115 123 130 137 167 173 179 190 212 215 239 247 269 292 321 337 343 381 398 405 409 411 425 437 443 484 506 522 541 582 591 619 670 771 815 841 847 853 861 871 885 909 925 950 964 969 981 984 989 995 1001 1009 1012 1013 1045 1067 1117 1181 1203 1255 1269 1329 1338 1343 1349 1354 1357 1359 1365 1374 1380 1416 1421 1422 1426 1427 1431 1435 1439 1445 1471 1478 1482 2326 2607 2917 2918 2926 2929 2979 2987 2989 2990 3008 3010 3016 3018 3030 3030 3035 3038 3058 3092 3107", "to_the_nearest_spectators_Å": ["H37–H(l) 2.18", "H33–H(l) 2.34", "H17–H(l) 2.38"], "structure_Å": "Ru1 0.00 0.00 3.76; C2 1.24 -0.54 5.44; H3 0.75 -0.29 6.38; H4 2.30 -0.26 5.43; C5 0.92 -1.73 4.72; C6 1.99 -2.60 4.12; H7 2.92 -2.04 3.97; H8 2.22 -3.44 4.80; H9 1.68 -3.04 3.15; C10 -0.44 -2.06 4.44; H11 -0.60 -2.92 3.78; C12 -1.59 -1.22 4.64; C13 -1.48 0.05 5.31; H14 -1.02 0.14 6.29; H15 -2.33 0.71 5.16; C16 -2.88 -1.63 3.98; H17 -2.72 -2.29 3.12; H18 -3.50 -2.17 4.71; H19 -3.45 -0.76 3.65; C20 -1.35 1.18 2.20; H21 -1.03 0.11 2.03; H22 -2.41 1.24 2.46; C23 -0.53 2.07 2.99; C24 -1.20 3.22 3.68; H25 -2.20 2.95 4.05; H26 -1.33 4.04 2.95; H27 -0.59 3.61 4.51; C28 0.87 1.93 3.14; H29 1.35 2.64 3.81; C30 1.77 0.93 2.60; C31 1.60 -0.05 1.53; H32 0.37 -0.96 1.75; H33 2.40 -0.86 1.77; C34 3.17 1.00 3.20; H35 3.66 0.01 3.21; H36 3.14 1.39 4.23; H37 3.81 1.66 2.61; Ru(s) -1.01 1.45 -0.02; Ru(s) 0.37 -0.90 0.01; Ru(s) 3.09 -0.89 -0.03; Ru(s) 1.76 1.47 0.00; H(l) 4.42 3.02 1.02; H(l) 4.47 -1.67 1.02; H(l) -3.65 -1.68 1.02"}}, "notes": ["In RPBE the reactant lies above the free molecule at this structure, so barriers and rates from that state mean little there."], "doubts": ["The barrier to getting through the layer from the gas has no estimate here, and may be what limits this step."], "run_times": ["a search for a fragment's layers with the learned potential PET-MAD (138 atoms): 2,236 s on 16 vCPUs (AMD EPYC).", "anneals by molecular dynamics, and relaxations with a learned potential, and not DFT (116 atoms): 110 s on one shared H100.", "relaxations with a learned potential, and not DFT (116 atoms): 1 s on one shared H100.", "rev-vdW-DF2 relaxation of a slab in our DFT code, 5 runs (116 atoms): 65 to 98 s each on 16 vCPUs (AMD EPYC).", "rev-vdW-DF2 single point on a slab in our DFT code, with a search for lower electronic states, 4 runs (116 to 153 atoms): 39 to 1,142 s each on 16 vCPUs (AMD EPYC).", "a search for a fragment's poses with the learned potential PET-MAD (137 atoms): 585 s on 16 vCPUs (AMD EPYC).", "a search for a step's saddles with the learned potential PET-MAD, 4 runs (137 to 153 atoms): 402 to 3,541 s each on 16 vCPUs (AMD EPYC, Intel Xeon).", "a search for a fragment's poses among spectators with the learned potential PET-MAD (153 atoms): 781 s on 16 vCPUs (Intel Xeon).", "rev-vdW-DF2 search for a saddle and its ends in our DFT code, with the learned potential PET-MAD choosing the steps, 4 runs (153 atoms): 1,361 to 6,871 s each on 16 vCPUs (AMD EPYC, Intel Xeon).", "r²SCAN+rVV10 single point on a slab in our DFT code, with a search for lower electronic states, 2 runs (116 to 153 atoms): 326 to 1,399 s each on 16 vCPUs (AMD EPYC, Intel Xeon).", "optB88-vdW single point on a slab in our DFT code, with a search for lower electronic states, 2 runs (116 to 153 atoms): 126 to 128 s each on 16 vCPUs (AMD EPYC).", "RPBE single point on a slab in our DFT code, with a search for lower electronic states, 2 runs (116 to 153 atoms): 71 to 320 s each on 16 vCPUs (AMD EPYC, Intel Xeon).", "rev-vdW-DF2 relaxation of a held top in our DFT code, with the learned potential PET-MAD choosing the steps, 2 runs (153 atoms): 311 to 689 s each on 16 vCPUs (Intel Xeon).", "rev-vdW-DF2 force constants of an adsorbate by finite differences in our DFT code, 7 runs (153 atoms): 1,154 to 3,949 s each on 16 vCPUs (AMD EPYC, Intel Xeon)."]}